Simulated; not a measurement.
{"material": "amorphous SiO₂/largely crystalline HfO₂ with an oxide layer of 50% Ba and 50% Tl", "family": "dipole layers between amorphous silica and largely crystalline hafnia", "design": {"dopant": "Tl", "codopant": "Ba", "share": 50}, "added_cations_1e14_per_cm2": {"Ba": 3.63, "Tl": 3.63}, "method": "Learned potentials made this structure. NEP89 quenched the two films, and PET-MAD relaxed them, and then, with every mass set to 25 u, melted the middle of the stack at 5000 K, held it at 3200 K for 4.5 ps, cooled it to 1400 K in 9 ps and then to 100 K, and relaxed it. r²SCAN at 500 eV (PAW, Γ point, dipole correction) then relaxed it for up to 12 steps, towards 0.12 eV/Å. Atoms tagged 0 stayed where the potentials put them, and those tagged 2 moved as one body. The undoped stacks' and crystalline oxides' values were calculated beforehand in the DFT code, with the same PAW files. A threshold shift is the vacuum step of a blank, which is the same stack with a layer of HfO₂, less this stack's.", "check_against_measurements": "This method missed its check: for six elements, differences between mean shifts were 0.32 V off, where 0.25 was allowed and predicting no change gives 0.44. That supports a large change's direction, and not its size. The other quantities are unchecked. No measured shift was compared for Ba. No measured shift was compared for Tl.", "limits": "There is no silicon channel, gate metal or fixed charge, and the layer was put at the interface by hand. The potentials have no explicit long-range electrostatics. PET-MAD's energies favour large dipoles more than r²SCAN's do, so it probably exaggerates differences between layers. The slab's free faces can set its gap. The melt's height is fixed by an assumed volume for each oxide, which the added thickness mostly repeats.", "note": "This is one small glass. Its step scatters from glass to glass by 0.6 to 1.2 V, depending on the layer, so only the mean of many is a prediction. A state's shares are as the DFT code divides it among the atoms, and another division would give other shares.", "zero_of_the_shifts": "The blank only adds HfO₂ to HfO₂, which should shift nothing, yet its vacuum step lies 0.26 ± 0.05 V from that of the stack with no layer, for an unknown cause. So the zero of these shifts is unsure by about that much, and those from the blank were mostly more negative than the measured ones.", "threshold_shift_of_all_cells_V": {"mean": -1.198, "standard_error": 0.087, "cells": 123, "mean_from_the_stack_with_no_layer": -0.944}, "r2SCAN": {"vacuum_step_hafnia_less_silica_eV": -0.661, "slab_gap_eV": 2.783, "highest_filled_state_shares": {"Si": 0.02, "O": 0.62, "Hf": 0.02, "Tl": 0.33, "Ba": 0.01}, "lowest_empty_state_shares": {"Si": 0.01, "O": 0.38, "Hf": 0.11, "Tl": 0.39, "Ba": 0.1}, "threshold_shift_V": -0.712, "largest_force_left_eV_per_angstrom": 0.175, "dopants": {"Ba": {"effective_coordination_number": 4.83, "oxygen_bond_angstrom": 2.689, "share_of_its_oxygens_on_Si": 0.44, "share_of_its_oxygens_on_Hf": 0.56}, "Tl": {"effective_coordination_number": 3.54, "oxygen_bond_angstrom": 2.607, "share_of_its_oxygens_on_Si": 0.59, "share_of_its_oxygens_on_Hf": 0.41}}, "Si_O_Si_bridges": 45, "oxygens_on_one_Si": 6, "O_O_bonds": 0}, "structure_from_the_learned_potentials": {"cell_angstrom": [10.5, 10.5, 29.0], "elements": "Si Si Si O Si O Si O O O O Si Si Si Si O O Si O Si Si O O Si O Si O O Si O O Si O Si O Si Si O Si Si Si O O O O O O O O Si O O O O Si O O O O O O O O O O O O O O O O O O Hf Hf O O O O O O O O O Hf O O O O O O O O Hf O O O Hf O Hf O O Hf O Hf Hf Hf O O O Hf O O Hf Hf O O Hf O O Hf Hf O O O Hf Hf O O Hf Hf O Hf O O O O Hf Hf O O Hf O O O O Tl O Tl Ba Ba Tl O Ba Ba O O Tl", "tags": "10111100011101110101110110100110100001000111000001010100100100000101011121111211211122212221211122121122112222222211222211212111121121211212122111111111111111", "positions_angstrom": [[2.942, 7.232, 11.046], [4.583, 10.281, 6.002], [5.588, 6.163, 10.927], [0.652, 0.418, 10.857], [9.688, 8.659, 12.059], [8.318, 3.722, 9.966], [7.96, 3.932, 8.388], [3.571, 0.845, 5.244], [2.392, 4.998, 7.506], [4.044, 2.752, 13.712], [6.013, 6.939, 9.565], [8.069, 6.082, 12.933], [2.43, 1.911, 5.761], [2.623, 2.123, 13.334], [4.6, 3.195, 10.289], [3.051, 0.596, 9.742], [4.439, 0.126, 7.605], [1.849, 4.345, 11.359], [9.932, 1.533, 7.26], [9.38, 4.695, 10.702], [9.586, 0.852, 11.196], [4.446, 7.07, 11.67], [4.771, 2.489, 8.783], [2.198, 10.487, 11.03], [5.226, 4.682, 10.419], [3.667, 1.329, 8.407], [3.155, 6.672, 9.536], [2.744, 3.464, 5.333], [8.448, 7.494, 6.559], [7.845, 5.536, 14.407], [2.74, 0.782, 12.36], [3.612, 7.319, 6.289], [2.092, 5.957, 11.723], [7.721, 10.218, 5.821], [0.664, 5.128, 5.64], [2.115, 6.365, 8.338], [6.062, 6.389, 8.028], [9.326, 2.094, 12.146], [2.249, 4.91, 5.881], [8.604, 1.15, 8.114], [9.87, 1.815, 5.657], [2.997, 3.566, 10.511], [0.448, 8.766, 12.988], [8.924, 6.086, 9.959], [9.361, 3.34, 5.319], [0.924, 1.578, 5.192], [7.606, 2.42, 7.929], [9.434, 7.773, 7.837], [8.337, 8.736, 5.519], [9.853, 7.234, 9.303], [4.711, 6.505, 7.168], [5.365, 2.191, 11.257], [7.852, 10.403, 7.433], [8.832, 10.051, 11.876], [9.651, 4.77, 6.063], [9.295, 4.494, 7.636], [0.697, 6.417, 9.008], [6.132, 10.405, 5.475], [3.072, 6.178, 5.233], [9.101, 4.947, 12.285], [4.128, 8.732, 5.703], [7.008, 7.414, 7.253], [8.808, 6.131, 5.729], [6.715, 4.896, 8.017], [2.352, 7.602, 7.299], [7.066, 6.748, 18.156], [8.712, 0.802, 5.077], [2.536, 8.834, 11.076], [2.51, 1.845, 7.388], [8.886, 0.897, 9.676], [6.679, 5.916, 12.083], [0.427, 4.248, 10.574], [8.639, 1.647, 23.849], [3.254, 6.909, 19.826], [8.327, 10.365, 19.746], [2.051, 5.334, 19.402], [5.688, 8.678, 16.338], [8.609, 3.397, 21.895], [1.784, 0.1, 18.162], [9.708, 3.232, 18.231], [0.954, 8.633, 23.923], [4.512, 8.653, 20.234], [5.494, 1.661, 16.361], [1.771, 3.141, 18.206], [4.763, 5.135, 22.379], [8.642, 8.639, 23.859], [8.606, 10.386, 21.903], [4.457, 3.551, 18.277], [5.883, 3.388, 22.083], [3.393, 1.639, 23.861], [8.612, 6.897, 21.894], [4.465, 1.668, 20.114], [0.639, 6.891, 22.094], [3.114, 3.364, 19.768], [10.032, 8.313, 10.461], [7.252, 5.169, 20.179], [3.394, 8.63, 23.849], [7.353, 6.888, 23.475], [1.952, 1.616, 20.198], [10.019, 5.143, 22.38], [9.76, 8.65, 20.206], [6.953, 3.513, 18.23], [7.347, 3.392, 23.475], [3.36, 6.868, 21.901], [8.525, 6.892, 19.728], [3.145, 10.399, 19.762], [10.019, 8.638, 22.392], [3.353, 10.392, 21.904], [3.354, 3.379, 21.895], [3.392, 5.126, 23.855], [10.019, 1.64, 22.387], [0.952, 1.641, 23.918], [0.949, 5.141, 23.913], [7.35, 10.39, 23.483], [5.805, 8.641, 18.382], [9.743, 10.453, 18.242], [0.631, 3.39, 22.097], [2.104, 10.386, 23.493], [6.203, 8.636, 23.907], [0.632, 10.388, 22.109], [8.342, 3.377, 19.782], [5.872, 5.161, 18.762], [6.198, 5.139, 23.904], [1.26, 8.463, 16.522], [8.639, 5.147, 23.846], [0.416, 4.924, 18.212], [5.77, 1.689, 18.311], [7.266, 8.598, 19.867], [7.251, 1.631, 19.91], [2.102, 6.882, 23.486], [0.493, 8.783, 18.265], [9.761, 5.083, 20.166], [4.762, 1.64, 22.385], [10.036, 6.875, 18.258], [6.2, 1.645, 23.908], [2.026, 8.493, 19.572], [4.51, 6.826, 18.281], [4.77, 8.634, 22.382], [0.526, 1.61, 18.754], [5.878, 10.389, 22.099], [1.822, 1.795, 14.703], [2.103, 3.386, 23.484], [5.885, 6.885, 22.084], [4.479, 5.124, 20.304], [0.815, 4.821, 16.325], [4.452, 10.327, 18.26], [7.162, 10.468, 15.648], [1.712, 3.43, 12.713], [0.557, 7.055, 14.722], [3.155, 10.114, 15.917], [3.229, 3.73, 16.037], [5.801, 6.486, 15.595], [6.991, 10.406, 18.12], [10.119, 3.385, 14.422], [6.46, 2.916, 13.329], [8.594, 7.575, 12.659], [9.737, 1.628, 20.299], [6.163, 10.413, 10.369]]}, "structure_after_r2SCAN": {"cell_angstrom": [10.5, 10.5, 29.0], "elements": "Si Si Si O Si O Si O O O O Si Si Si Si O O Si O Si Si O O Si O Si O O Si O O Si O Si O Si Si O Si Si Si O O O O O O O O Si O O O O Si O O O O O O O O O O O O O O O O O O Hf Hf O O O O O O O O O Hf O O O O O O O O Hf O O O Hf O Hf O O Hf O Hf Hf Hf O O O Hf O O Hf Hf O O Hf O O Hf Hf O O O Hf Hf O O Hf Hf O Hf O O O O Hf Hf O O Hf O O O O Tl O Tl Ba Ba Tl O Ba Ba O O Tl", "tags": "10111100011101110101110110100110100001000111000001010100100100000101011121111211211122212221211122121122112222222211222211212111121121211212122111111111111111", "positions_angstrom": [[2.944, 7.212, 11.051], [4.583, 10.281, 6.002], [5.591, 6.143, 10.913], [0.668, 0.428, 10.824], [9.735, 8.644, 12.003], [8.329, 3.725, 9.965], [7.96, 3.932, 8.388], [3.571, 0.845, 5.244], [2.392, 4.998, 7.506], [4.167, 2.616, 13.612], [5.987, 6.938, 9.556], [8.099, 6.085, 12.9], [2.43, 1.911, 5.761], [2.677, 2.106, 13.319], [4.624, 3.165, 10.299], [3.057, 0.594, 9.743], [4.439, 0.126, 7.605], [1.871, 4.323, 11.356], [9.932, 1.533, 7.26], [9.402, 4.677, 10.715], [9.607, 0.856, 11.185], [4.446, 7.031, 11.679], [4.771, 2.489, 8.783], [2.2, 10.466, 11.023], [5.252, 4.652, 10.433], [3.667, 1.329, 8.407], [3.151, 6.653, 9.539], [2.744, 3.464, 5.333], [8.448, 7.494, 6.559], [7.785, 5.578, 14.37], [2.731, 0.733, 12.375], [3.612, 7.319, 6.289], [2.093, 5.936, 11.721], [7.721, 10.218, 5.821], [0.664, 5.128, 5.64], [2.115, 6.365, 8.338], [6.062, 6.389, 8.028], [9.338, 2.091, 12.141], [2.249, 4.91, 5.881], [8.604, 1.15, 8.114], [9.87, 1.815, 5.657], [3.021, 3.555, 10.503], [0.524, 8.712, 12.884], [8.951, 6.074, 9.974], [9.361, 3.34, 5.319], [0.924, 1.578, 5.192], [7.606, 2.42, 7.929], [9.434, 7.773, 7.837], [8.337, 8.736, 5.519], [9.858, 7.22, 9.29], [4.711, 6.505, 7.168], [5.405, 2.13, 11.214], [7.852, 10.403, 7.433], [8.876, 10.04, 11.858], [9.651, 4.77, 6.063], [9.295, 4.494, 7.636], [0.695, 6.399, 8.992], [6.132, 10.405, 5.475], [3.072, 6.178, 5.233], [9.137, 4.937, 12.301], [4.128, 8.732, 5.703], [7.008, 7.414, 7.253], [8.808, 6.131, 5.729], [6.715, 4.896, 8.017], [2.352, 7.602, 7.299], [7.789, 6.994, 17.629], [8.712, 0.802, 5.077], [2.572, 8.82, 11.055], [2.51, 1.845, 7.388], [8.888, 0.897, 9.672], [6.737, 5.947, 12.01], [0.446, 4.218, 10.577], [9.401, 1.835, 23.263], [4.026, 7.1, 19.241], [9.098, 10.552, 19.173], [2.812, 5.575, 18.814], [6.346, 8.895, 15.784], [9.371, 3.586, 21.309], [2.538, 0.263, 17.635], [10.434, 3.403, 17.611], [1.716, 8.821, 23.337], [5.302, 8.853, 19.61], [6.662, 1.865, 15.673], [2.479, 3.404, 17.673], [5.525, 5.323, 21.793], [9.404, 8.828, 23.273], [9.368, 10.574, 21.317], [5.199, 3.704, 17.601], [6.645, 3.577, 21.497], [4.155, 1.828, 23.275], [9.374, 7.085, 21.308], [5.244, 1.88, 19.538], [1.401, 7.08, 21.508], [3.924, 3.541, 19.168], [10.051, 8.336, 10.4], [8.0, 5.348, 19.575], [4.156, 8.818, 23.263], [8.115, 7.076, 22.89], [2.728, 1.822, 19.6], [10.781, 5.332, 21.794], [10.519, 8.869, 19.653], [7.732, 3.721, 17.616], [8.109, 3.581, 22.889], [4.122, 7.057, 21.315], [9.216, 7.105, 19.178], [3.939, 10.62, 19.181], [10.781, 8.826, 21.806], [4.115, 10.58, 21.318], [4.116, 3.568, 21.31], [4.154, 5.314, 23.269], [10.782, 1.829, 21.802], [1.714, 1.829, 23.332], [1.712, 5.329, 23.327], [8.112, 10.578, 22.897], [6.567, 8.826, 17.817], [10.502, 10.643, 17.664], [1.393, 3.579, 21.511], [2.866, 10.575, 22.907], [6.966, 8.824, 23.321], [1.394, 10.576, 21.523], [9.085, 3.554, 19.192], [6.639, 5.345, 18.132], [6.96, 5.328, 23.319], [2.049, 8.531, 16.107], [9.402, 5.336, 23.26], [1.115, 5.149, 17.756], [6.592, 1.85, 17.638], [8.02, 8.802, 19.347], [8.001, 1.818, 19.271], [2.864, 7.071, 22.9], [1.27, 8.98, 17.808], [10.512, 5.227, 19.594], [5.524, 1.828, 21.799], [10.751, 7.082, 17.79], [6.962, 1.834, 23.322], [2.812, 8.697, 19.086], [5.232, 6.991, 17.648], [5.532, 8.822, 21.797], [1.291, 1.801, 18.164], [6.64, 10.578, 21.513], [1.938, 1.843, 14.728], [2.865, 3.575, 22.898], [6.647, 7.073, 21.498], [5.256, 5.296, 19.69], [1.304, 5.137, 15.806], [5.213, 10.602, 17.638], [8.188, 10.35, 15.097], [1.788, 3.425, 12.721], [0.103, 7.431, 14.981], [3.743, 10.221, 15.37], [3.638, 4.224, 15.515], [5.737, 6.927, 14.925], [7.764, 10.532, 17.555], [10.242, 3.41, 14.613], [6.738, 2.82, 13.251], [8.62, 7.577, 12.593], [10.5, 1.829, 19.705], [6.149, 10.388, 10.375]]}, "run_times": ["melt and quench of 2 cells with the learned potential PET-MAD, 64 runs (158 atoms): 1,939 to 5,186 s each on 4 vCPUs (AMD EPYC, Intel Xeon).", "r²SCAN relaxation, 123 runs (158 atoms): 122 to 1,612 s each on 16 vCPUs (AMD EPYC, Intel Xeon).", "HSE06 single point, 4 runs (158 atoms): 371 to 1,193 s each on 16 vCPUs (AMD EPYC, Intel Xeon)."]}